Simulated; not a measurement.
{"series": "Ions by the loss of L from GaBr3L (L neutral), in the gas", "what_changes": "the ligand L", "about": "These values are gathered from the members' own records, and the series may have further members that aren't given here. A pair of members is compared in the methods that have both. The methods disagree on it if two put it in opposite orders, each by more than any stated margin, and it's otherwise too close to tell if one is within that margin. Signs are counted likewise. A percentage is null where the mean size is within the margin. Agreement between methods doesn't show that they're right.", "quantities": [{"quantity": "the threshold at 0 K of dissociative ionisation, in eV", "methods_and_checks": ["A threshold is the least energy that an electron has to bring for the parts at rest, with no barrier or resonance calculated, and a negative one means that the step gives out energy. Single points in PySCF, in a triple-zeta basis with diffuse functions (quadruple zeta for CCSD(T)), on ωB97X-D3(BJ) structures, with a shared spin–orbit shift and, unless the value is vertical, zero-point energy. A member may never have been made. Each ion has the lowest form that any start reached. Other isomers weren't searched for, and may lie lower. The check that follows covers only the members that are marked as within it. On 16 measured thresholds of dissociative ionisation (of halomethanes, three hydrides and three carbonyls), ωB97M-V is off by a mean of 0.25 eV (2.1%), which passes the limit of 3% that was set beforehand, as do its trends."], "members": [{"member": "e⁻ + GaBr3(C2H4) → GaBr3⁺ + C2H4 + 2 e⁻ (L = C2H4, ethylene)", "ωB97M-V": 10.79, "PBE0-D3(BJ)": 10.65, "r²SCAN-D4": 10.61, "B2GP-PLYP-D3(BJ)": 10.77, "CCSD(T)": 10.84}, {"member": "e⁻ + GaBr3(CO) → GaBr3⁺ + CO + 2 e⁻ (L = CO, carbonyl)", "ωB97M-V": 10.62, "PBE0-D3(BJ)": 10.51, "r²SCAN-D4": 10.51, "B2GP-PLYP-D3(BJ)": 10.65, "CCSD(T)": 10.72}, {"member": "e⁻ + GaBr3(PMe3) → GaBr3⁺ + PMe3 + 2 e⁻ (L = PMe3, trimethylphosphine)", "ωB97M-V": 11.88, "PBE0-D3(BJ)": 11.85, "r²SCAN-D4": 11.79, "B2GP-PLYP-D3(BJ)": 12.0}, {"member": "e⁻ + GaBr3(NHMe2) → GaBr3⁺ + HNMe2 + 2 e⁻ (L = NHMe2, dimethylamine)", "ωB97M-V": 11.92, "PBE0-D3(BJ)": 11.74, "r²SCAN-D4": 11.73, "B2GP-PLYP-D3(BJ)": 11.96, "CCSD(T)": 12.09}, {"member": "e⁻ + GaBr3(py) → GaBr3⁺ + pyridine + 2 e⁻ (L = py, pyridine)", "ωB97M-V": 11.78, "PBE0-D3(BJ)": 11.62, "r²SCAN-D4": 11.62, "B2GP-PLYP-D3(BJ)": 11.85}, {"member": "e⁻ + GaBr3(NCMe) → GaBr3⁺ + MeCN + 2 e⁻ (L = NCMe, acetonitrile)", "ωB97M-V": 11.2, "PBE0-D3(BJ)": 11.04, "r²SCAN-D4": 11.04, "B2GP-PLYP-D3(BJ)": 11.23, "CCSD(T)": 11.31}, {"member": "e⁻ + GaBr3(OMe2) → GaBr3⁺ + Me2O + 2 e⁻ (L = OMe2, dimethyl ether)", "ωB97M-V": 11.36, "PBE0-D3(BJ)": 11.13, "r²SCAN-D4": 11.15, "B2GP-PLYP-D3(BJ)": 11.38, "CCSD(T)": 11.51}, {"member": "e⁻ + GaBr3(thf) → GaBr3⁺ + THF + 2 e⁻ (L = thf, tetrahydrofuran)", "ωB97M-V": 11.54, "PBE0-D3(BJ)": 11.3, "r²SCAN-D4": 11.33, "B2GP-PLYP-D3(BJ)": 11.58}, {"member": "e⁻ + GaBr3(SMe2) → GaBr3⁺ + Me2S + 2 e⁻ (L = SMe2, dimethyl sulfide)", "ωB97M-V": 11.48, "PBE0-D3(BJ)": 11.38, "r²SCAN-D4": 11.34, "B2GP-PLYP-D3(BJ)": 11.54, "CCSD(T)": 11.58}], "agreement": {"margin": 0.05, "all methods": {"on_each_member's_sign": {"agree": 9, "disagree": 0}, "on_each_pair's_order": {"agree": 34, "disagree": 1, "too_close_to_tell": 1}}, "PBE0-D3(BJ) against ωB97M-V": {"on_each_member's_sign": {"agree": 9, "disagree": 0}, "on_each_pair's_order": {"agree": 34, "disagree": 1, "too_close_to_tell": 1}, "mean_difference": -0.15, "mean_absolute_difference_as_percent_of_the_mean_size": 1.3, "mean_absolute_difference_in_changes_between_members_as_percent_of_their_mean_size": 14.2}, "r²SCAN-D4 against ωB97M-V": {"on_each_member's_sign": {"agree": 9, "disagree": 0}, "on_each_pair's_order": {"agree": 34, "disagree": 0, "too_close_to_tell": 2}, "mean_difference": -0.161, "mean_absolute_difference_as_percent_of_the_mean_size": 1.4, "mean_absolute_difference_in_changes_between_members_as_percent_of_their_mean_size": 9.2}, "B2GP-PLYP-D3(BJ) against ωB97M-V": {"on_each_member's_sign": {"agree": 9, "disagree": 0}, "on_each_pair's_order": {"agree": 34, "disagree": 0, "too_close_to_tell": 2}, "mean_difference": 0.0433, "mean_absolute_difference_as_percent_of_the_mean_size": 0.4, "mean_absolute_difference_in_changes_between_members_as_percent_of_their_mean_size": 8.0}, "CCSD(T) against ωB97M-V": {"on_each_member's_sign": {"agree": 6, "disagree": 0}, "on_each_pair's_order": {"agree": 15, "disagree": 0}, "mean_difference": 0.113, "mean_absolute_difference_as_percent_of_the_mean_size": 1.0, "mean_absolute_difference_in_changes_between_members_as_percent_of_their_mean_size": 8.7}}}, {"quantity": "the threshold at 0 K of dissociative attachment, with the electron on what remains, in eV", "methods_and_checks": ["A threshold is the least energy that an electron has to bring for the parts at rest, with no barrier or resonance calculated, and a negative one means that the step gives out energy. Single points in PySCF, in a triple-zeta basis with diffuse functions (quadruple zeta for CCSD(T)), on ωB97X-D3(BJ) structures, with a shared spin–orbit shift and, unless the value is vertical, zero-point energy. A member may never have been made. Each ion has the lowest form that any start reached. Other isomers weren't searched for, and may lie lower. Thresholds of attachment aren't checked against measurements."], "members": [{"member": "e⁻ + GaBr3(C2H4) → GaBr3⁻ + C2H4 (L = C2H4, ethylene)", "ωB97M-V": -1.63, "PBE0-D3(BJ)": -1.62, "r²SCAN-D4": -1.72, "B2GP-PLYP-D3(BJ)": -1.55, "CCSD(T)": -1.61}, {"member": "e⁻ + GaBr3(CO) → GaBr3⁻ + CO (L = CO, carbonyl)", "ωB97M-V": -1.79, "PBE0-D3(BJ)": -1.75, "r²SCAN-D4": -1.82, "B2GP-PLYP-D3(BJ)": -1.68, "CCSD(T)": -1.73}, {"member": "e⁻ + GaBr3(PMe3) → GaBr3⁻ + PMe3 (L = PMe3, trimethylphosphine)", "ωB97M-V": -0.54, "PBE0-D3(BJ)": -0.42, "r²SCAN-D4": -0.54, "B2GP-PLYP-D3(BJ)": -0.32}, {"member": "e⁻ + GaBr3(NHMe2) → GaBr3⁻ + HNMe2 (L = NHMe2, dimethylamine)", "ωB97M-V": -0.49, "PBE0-D3(BJ)": -0.53, "r²SCAN-D4": -0.6, "B2GP-PLYP-D3(BJ)": -0.36, "CCSD(T)": -0.36}, {"member": "e⁻ + GaBr3(py) → GaBr3⁻ + pyridine (L = py, pyridine)", "ωB97M-V": -0.63, "PBE0-D3(BJ)": -0.65, "r²SCAN-D4": -0.71, "B2GP-PLYP-D3(BJ)": -0.47}, {"member": "e⁻ + GaBr3(NCMe) → GaBr3⁻ + MeCN (L = NCMe, acetonitrile)", "ωB97M-V": -1.21, "PBE0-D3(BJ)": -1.23, "r²SCAN-D4": -1.28, "B2GP-PLYP-D3(BJ)": -1.1, "CCSD(T)": -1.14}, {"member": "e⁻ + GaBr3(OMe2) → GaBr3⁻ + Me2O (L = OMe2, dimethyl ether)", "ωB97M-V": -1.05, "PBE0-D3(BJ)": -1.14, "r²SCAN-D4": -1.18, "B2GP-PLYP-D3(BJ)": -0.94, "CCSD(T)": -0.94}, {"member": "e⁻ + GaBr3(thf) → GaBr3⁻ + THF (L = thf, tetrahydrofuran)", "ωB97M-V": -0.87, "PBE0-D3(BJ)": -0.97, "r²SCAN-D4": -1.0, "B2GP-PLYP-D3(BJ)": -0.75}, {"member": "e⁻ + GaBr3(SMe2) → GaBr3⁻ + Me2S (L = SMe2, dimethyl sulfide)", "ωB97M-V": -0.94, "PBE0-D3(BJ)": -0.89, "r²SCAN-D4": -0.98, "B2GP-PLYP-D3(BJ)": -0.79, "CCSD(T)": -0.87}], "agreement": {"margin": 0.05, "all methods": {"on_each_member's_sign": {"agree": 9, "disagree": 0}, "on_each_pair's_order": {"agree": 34, "disagree": 1, "too_close_to_tell": 1}}, "PBE0-D3(BJ) against ωB97M-V": {"on_each_member's_sign": {"agree": 9, "disagree": 0}, "on_each_pair's_order": {"agree": 34, "disagree": 1, "too_close_to_tell": 1}, "mean_difference": -0.00556, "mean_absolute_difference_as_percent_of_the_mean_size": 5.4, "mean_absolute_difference_in_changes_between_members_as_percent_of_their_mean_size": 15.2}, "r²SCAN-D4 against ωB97M-V": {"on_each_member's_sign": {"agree": 9, "disagree": 0}, "on_each_pair's_order": {"agree": 34, "disagree": 0, "too_close_to_tell": 2}, "mean_difference": -0.0756, "mean_absolute_difference_as_percent_of_the_mean_size": 7.4, "mean_absolute_difference_in_changes_between_members_as_percent_of_their_mean_size": 10.0}, "B2GP-PLYP-D3(BJ) against ωB97M-V": {"on_each_member's_sign": {"agree": 9, "disagree": 0}, "on_each_pair's_order": {"agree": 34, "disagree": 0, "too_close_to_tell": 2}, "mean_difference": 0.132, "mean_absolute_difference_as_percent_of_the_mean_size": 13.0, "mean_absolute_difference_in_changes_between_members_as_percent_of_their_mean_size": 8.3}, "CCSD(T) against ωB97M-V": {"on_each_member's_sign": {"agree": 6, "disagree": 0}, "on_each_pair's_order": {"agree": 15, "disagree": 0}, "mean_difference": 0.0767, "mean_absolute_difference_as_percent_of_the_mean_size": 6.5, "mean_absolute_difference_in_changes_between_members_as_percent_of_their_mean_size": 8.0}}}]}